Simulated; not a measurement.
{"formula": "TaNi4Ga", "space_group": "C2/m", "property": "Bader charges", "method": {"name": "r²SCAN, with Bader's analysis of the density", "program": "our DFT code", "known_error": "In our tests on over 100 crystals, our DFT code's and VASP's mean charges of an element differed by 0.01 e in the median, and by about 0.3 e at most, in perchlorates, where our DFT code's match a calculation with all the electrons."}, "notes": ["Sites are numbered by element in the order of the structure's list, and are given only where an element's atoms differ by 0.05 e or more.", "A Bader charge is not an oxidation state: in a salt it's usually smaller, and in an alloy it also counts how the atoms share the space.", "Our own script averages the atoms' charges, and gives any maximum of the density on a bond between two like atoms of a non-metal or metalloid to those atoms.", "Electrons between the atoms, as in an electride, count as an atom's unless the density has a maximum there.", "The values leave out spin–orbit coupling."], "values": {"mean_charges_e": {"Ta": 1.21, "Ni": -0.36, "Ga": 0.22}, "charges_of_unlike_sites_e": {"Ni1": -0.42, "Ni2": -0.29}, "mean_basin_volumes_Å3": {"Ta": 12.9, "Ni": 11.9, "Ga": 12.0}}, "structure": {"cell": {"a": 4.371, "b": 7.817, "c": 4.371, "beta": 103.8}, "sites": [["Ta", "2a", 0, 0, 0], ["Ni", "4g", 0, 0.3338, 0], ["Ni", "4h", 0, 0.1682, 0.5], ["Ga", "2d", 0, 0.5, 0.5]], "relaxed_in": "r²SCAN", "starting_structure": "a calculated one from the Alexandria database"}, "ground_state": {"method": "r²SCAN", "program": "our DFT code", "energy_above_hull_meV_per_atom": 84, "magnetic_order": "none"}, "run_times": {"this_property": ["Our DFT code, r²SCAN single point with Bader charges (6 atoms, 1,215 k-points): 68 s on 4 vCPUs (Intel Xeon)."]}}